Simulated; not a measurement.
{"material": "amorphous In₃₈Zn₃₄Hf₂₈ oxide", "nominal_atomic_percent": {"Hf": 11.34, "In": 15.38, "O": 59.51, "Zn": 13.77}, "how_its_cells_were_made": "The learned potential PET-MAD-S 1.6 cooled 6 melts of about 102 atoms (starting temperature 3800 to 4400 K) at 85 to 250 K/ps, with its pressure corrected to DFT's, to 45% of their starting temperature, and then to 300 K in a few ps. VASP, in r²SCAN+rVV10 without spin, then relaxed each glass's atoms and volume at 0 K. Springs kept the hot anions from pairing. So fast a quench leaves more disorder than a real glass has, and the composition may really crystallise or unmix.", "cell": "Number 6 of 6. One cell's values scatter about the glass's.", "atoms_in_the_cell": {"Hf": 12, "In": 16, "O": 62, "Zn": 14}, "structure": {"method": "A learned potential's quench, last relaxed in r²SCAN+rVV10 by our DFT code.", "cubic_cell_side_angstrom": 10.916, "positions_angstrom": {"Hf": [[6.26, 5.25, 5.36], [1.07, 6.32, 2.6], [3.19, 6.16, 5.05], [7.09, 6.99, 8.38], [3.83, 0.31, 0.07], [2.81, 8.69, 1.88], [6.68, 3.29, 7.74], [8.01, 6.75, 3.03], [9.75, 6.18, 0.48], [7.99, 3.53, 3.15], [10.8, 7.37, 7.94], [8.7, 9.6, 10.49]], "In": [[1.62, 3.47, 0.18], [6.39, 10.53, 8.3], [7.02, 1.14, 5.19], [1.82, 0.8, 2.64], [0.57, 3.48, 3.59], [9.62, 1.87, 9.29], [10.34, 9.1, 2.4], [5.1, 8.94, 5.63], [4.45, 3.15, 2.76], [7.0, 4.3, 0.17], [1.58, 4.35, 7.95], [2.32, 0.88, 8.34], [8.57, 8.64, 5.76], [3.53, 8.47, 8.13], [5.64, 7.97, 0.39], [1.51, 9.42, 5.09]], "O": [[5.14, 6.88, 5.32], [8.35, 0.1, 9.06], [10.37, 8.98, 9.3], [0.41, 4.99, 1.21], [8.51, 1.52, 3.28], [6.44, 1.38, 7.17], [10.76, 6.21, 9.67], [3.85, 1.31, 1.88], [8.17, 5.75, 9.86], [1.13, 8.29, 3.34], [1.96, 10.35, 1.01], [6.5, 7.79, 2.28], [2.98, 4.18, 1.69], [6.76, 8.76, 6.97], [1.44, 10.89, 6.57], [2.69, 1.83, 10.25], [3.16, 6.87, 2.9], [2.32, 2.31, 4.1], [1.43, 5.29, 4.26], [5.53, 5.79, 0.31], [0.21, 3.44, 9.42], [3.06, 10.04, 3.6], [5.23, 3.95, 6.64], [9.62, 4.38, 3.86], [5.02, 7.01, 8.59], [7.54, 10.52, 1.04], [0.24, 10.74, 3.71], [10.04, 6.79, 2.61], [8.53, 2.37, 0.13], [5.55, 0.59, 10.05], [8.83, 7.57, 7.69], [0.47, 2.25, 1.82], [8.82, 10.82, 6.01], [8.65, 8.85, 3.62], [6.95, 8.63, 9.8], [3.56, 7.52, 0.28], [10.67, 2.48, 5.37], [5.84, 3.7, 9.46], [8.93, 7.96, 0.78], [1.1, 7.67, 0.93], [2.55, 2.58, 7.13], [8.41, 5.04, 1.56], [4.33, 4.57, 4.37], [7.87, 6.72, 5.02], [4.59, 9.66, 1.28], [2.85, 10.09, 9.49], [6.73, 5.1, 3.39], [3.04, 8.17, 5.86], [8.76, 3.2, 7.89], [4.51, 10.13, 7.32], [10.66, 5.33, 7.13], [7.55, 3.34, 5.22], [2.62, 4.94, 9.75], [6.38, 2.9, 1.72], [6.14, 10.23, 4.31], [7.17, 5.33, 7.26], [10.74, 8.68, 6.28], [5.14, 1.87, 4.38], [0.27, 0.57, 8.9], [10.18, 10.5, 0.79], [1.79, 7.58, 8.5], [2.78, 5.42, 6.74]], "Zn": [[4.62, 0.23, 3.42], [3.92, 2.95, 5.66], [7.08, 9.66, 2.67], [3.95, 5.8, 1.39], [1.89, 6.74, 10.27], [0.83, 10.01, 10.3], [9.59, 1.32, 1.53], [6.82, 1.3, 0.48], [1.45, 1.7, 5.75], [4.51, 5.27, 9.44], [9.84, 0.84, 4.65], [9.55, 4.03, 5.95], [9.6, 4.77, 8.76], [10.42, 10.42, 7.42]]}}, "density": {"method": "The volume that VASP's r²SCAN+rVV10 gave after the learned potential's quench.", "known_error": "It was 4% from the measured density (root mean square) in 45 oxide glasses and dense films.", "g_per_cm3": 7.51}, "thermal_conductivity": {"method": "Calculated by the harmonic theory of Allen and Feldman, in r²SCAN+rVV10 without spin, by our plane-wave PAW DFT code. That relaxed the cell's atoms again at its volume, to 0.003 eV/Å, and found its force constants by perturbation theory, at 500 eV and Γ. They were interpolated to 4×4×4 wavevectors, with the long-ranged forces of the Born charges. A mode's diffusivity sums its couplings to the others by the heat flux, and we gave that sum's delta function a Gaussian's standard deviation of 0.96 meV, which is four spacings of the lower half of the modes. The modes have Bose–Einstein statistics, and the structure is frozen at every temperature. Anharmonicity, the long free paths of sound waves, any electrons' heat and a film's interfaces are left out.", "known_error": "It usually reads low, and it failed its check on films. For about 55 bulk oxide glasses at room temperature, it gave a median 0.8 of the measured value, and 0.65 to 1.1 for eight in ten. About a quarter of those were measured as diffusivities, which we multiplied by our own heat capacities. For 19 oxide and nitride films the median was 0.8 too, but that range was 0.5 to 1.6, and it predicted the changes between one laboratory's films no better than assuming none. In–Zn and In–Ga–Zn oxides read 0.45 to 0.75, and no oxide of Hf or Zr could be checked. Other temperatures are nearly unchecked, and the cold values can be much lower still, as Si₃N₄'s was at 100 K.", "at_300_k_w_per_m_k": 0.81, "along_x_y_and_z_at_300_k_w_per_m_k": [0.824, 0.811, 0.796], "by_temperature_w_per_m_k": {"100 K": 0.437, "150 K": 0.584, "200 K": 0.688, "250 K": 0.761, "300 K": 0.81, "400 K": 0.87, "500 K": 0.902, "600 K": 0.921}}, "dielectric_response": {"method": "Perturbation theory in r²SCAN+rVV10 by our DFT code, on a shifted 2×2×2 mesh, with the ions' part from the harmonic modes at Γ. One soft mode can dominate that part in a cell.", "known_error": "These weren't themselves checked against measurements. In 356 oxide cells both constants were a median 2% above those of a method in VASP, whose static constant erred by about 25% against measured oxides. That one was 1.6 to 1.8 times too high for five of nine films with much La or Zr, and only 0.4 to 0.6 of the four highest measured constants, those of Nb₂O₅, SrTa₂O₆, LaLuO₃ and a bismuth borate.", "electronic_dielectric_constant": 4.37, "static_dielectric_constant": 20.3, "mean_born_charges_e": {"Hf": 4.85, "In": 3.36, "O": -2.29, "Zn": 2.17}}, "notes_on_the_results": {"remarks": ["1 of the 6 melts showed Bragg peaks at first, and ended amorphous only when cooled again, faster."]}, "run_times": ["r²SCAN+rVV10 relaxation, perturbation theory with a field and Allen–Feldman sums in our DFT code (104 atoms): 797 s on 16 vCPUs (AMD EPYC)."]}